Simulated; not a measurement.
{"formula": "AgTaF6", "space_group": "P4_2/mcm", "property": "surface energy and band edges", "of": {"face": "(1 0 1)", "termination": "F, with half a plane of Ag at 0.09 Å and F at 0.46 Å beneath it as cut"}, "method": {"name": "r²SCAN on a slab", "program": "dft"}, "notes": ["The cut isn't flat, but goes round some atoms.", "The slab is bare and stoichiometric. A learned potential (PET-OMat) chose its cut and starting positions, from which r²SCAN relaxed it, with its middle held.", "The values leave out spin–orbit coupling.", "The remaining notes are on the crystal's structure and ground state.", "r²SCAN puts Cu's and Ag's filled d levels too high, so such a compound's gap is typically 1 to 2 eV too narrow, and can close.", "With spin–orbit coupling a gap in r²SCAN is usually too narrow, so it needn't be nearer the real one than the gap without."], "caution": "Some of these results are doubtful; see the notes after them.", "structure": {"cell": {"a": 5.009, "c": 9.374}, "sites": [["Ag", "2b", 0, 0, 0.25], ["Ta", "2c", 0.5, 0.5, 0], ["F", "4i", 0.2303, 0.2303, 0], ["F", "8o", 0.308, 0.308, 0.3574]], "relaxed_in": "r²SCAN", "starting_structure": "a measured one from the Crystallography Open Database", "slab": {"atoms": 160, "thickness_A": 22.1, "surface_cell": {"a": 10.02, "b": 10.63, "gamma": 90.0}}}, "values": {"surface_energy_J_per_m2": null, "ionisation_energy_eV": null, "electron_affinity_eV": null}, "ground_state": {"method": "r²SCAN", "program": "dft", "energy_above_hull_meV_per_atom": 0, "magnetic_order": "none"}, "notes_on_the_results": {"notes": ["More than 3.5 Å below the face, neighbouring atoms move 0.7 Å against each other as the slab relaxes, so it may no longer be a piece of this crystal. So its figures are unreliable, and none is given as a value.", "The cut breaks 3.8 Ag–F (2.40 Å) and 3.8 Ta–F (1.91 Å) bonds per nm², besides 7.5 Ag–F (2.86 Å) contacts, for the two new faces together."], "on_the_method": {"known_error": "None applies, since it gives no value."}}, "run_times": {"this_property": ["The learned potential PET-OMat, first guess at the structure, which DFT may not use (16 atoms): 12 s on 4 vCPUs (AMD EPYC).", "The learned potential PET-OMat, screening and relaxations of candidate slabs, 3 runs (at most 128 atoms): from 2.2 min (1 face) to 8.4 min (13 faces) on 16 vCPUs (Intel Xeon), summing to 15 min.", "r²SCAN relaxation in a fixed cell, 6 runs (cell with vacuum): from 48 s (48 atoms, 8 k-points, 7 steps) to 5.4 min (160 atoms, 4 k-points, 12 steps) on 16 vCPUs (AMD EPYC), summing to 14 min.", "r²SCAN single point, 7 runs (cell with vacuum): from 17 s (64 atoms, 6 k-points) to 95 s (160 atoms, 4 k-points) on 16 vCPUs (AMD EPYC), summing to 4.5 min.", "r²SCAN single point, 4 runs: from 14 s (16 atoms, 64 k-points) to 25 s (48 atoms, 3 k-points, cell with vacuum) on 4 vCPUs (AMD EPYC), summing to 75 s.", "r²SCAN single point with band energies, 3 runs (cell with vacuum): from 69 s (80 atoms, 8 k-points, bands at 18 k-points) to 4.0 min (160 atoms, 4 k-points, bands at 12 k-points) on 16 vCPUs (AMD EPYC), summing to 6.3 min.", "r²SCAN single point with band energies (16 atoms, 32 k-points, bands at 1 k-point): 9 s on 4 vCPUs (AMD EPYC).", "HSE06 single point with band energies (16 atoms, 32 k-points, bands at 1 k-point): 21 s on 16 vCPUs (AMD EPYC).", "HSE06 single point, 2 runs (cell with vacuum): 8.1 min (48 atoms, 3 k-points) and 19 min (64 atoms, 6 k-points) on 16 vCPUs (AMD EPYC).", "Together these used 18 vCPU-hours.", "These runs were for 3 cuts of its faces together."]}}